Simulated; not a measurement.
{"formula": "Ce4AmN5", "space_group": "I4/mmm", "property": "band gap", "method": {"name": "HSE06, without phonons or spin–orbit coupling", "program": "dft", "known_error": "In our tests HSE06 gave no result for about one crystal in 500."}, "notes": ["The remaining notes are on the crystal's structure and ground state.", "Nearly all the compounds of Am from which the hull is built are copies of like elements' compounds, so a missing competing phase is likelier than usual.", "r²SCAN leaves the 4f electron of trivalent Ce at the Fermi level, which can make an insulator a metal. A partly filled 4f shell has several states in r²SCAN, and a calculation can end in one that is up to 0.1 eV per atom above the lowest.", "A partly filled 5f shell has several states in r²SCAN, and a calculation can end in one that is up to 0.1 eV per atom above the lowest, with another gap and another ranking of the magnetic orders. In our tests, r²SCAN's volumes for metals with moments on americium ran from 4 to 15% too large. In our tests against measurement, r²SCAN bound trivalent americium too weakly, by about 0.8 eV for each Am atom, and tetravalent by 0.4. So it can make americium divalent where it really isn't.", "The ground state's moments on americium are the spins alone, without the orbital moments that spin–orbit coupling brings. In trivalent americium, the usual kind, the orbital moment cancels the spin, so americium may really have no moment.", "DFT can miss strong correlation in the 5f bands of americium, so the real states at the Fermi level may be quite different.", "r²SCAN can give a metal moments that are too large, or that the real one lacks, and can choose the wrong order."], "caution": "The crystal's structure or ground state is in some doubt; see the notes after the results.", "values": {"band_gap_eV": null}, "structure": {"cell": {"a": 3.581, "c": 25.331}, "sites": [["Ce", "4e", 0, 0, 0.1995], ["Ce", "4e", 0, 0, 0.4015], ["Am", "2a", 0, 0, 0], ["N", "2b", 0, 0, 0.5], ["N", "4e", 0, 0, 0.1011], ["N", "4e", 0, 0, 0.3008]], "relaxed_in": "r²SCAN", "starting_structure": "a guess, made by putting other elements into another crystal's structure, with its cell estimated from like compounds, by learned potentials and a fit to DFT's volumes"}, "ground_state": {"method": "r²SCAN", "program": "dft", "energy_above_hull_meV_per_atom": 2, "band_gap_eV": 0.0, "band_gap_with_spin_orbit_eV": 0.0, "magnetic_order": "ferromagnetic", "kind_of_order_is_decided_in_this_method": false}, "notes_on_the_results": {"notes": ["HSE06 gave no result. The run of HSE06 didn't finish.", "The remaining notes are on the crystal's structure and ground state.", "The magnetic order is undecided, since the lowest states are too close to rank with confidence."]}, "run_times": {"this_property": ["HSE06 single point with band energies, unfinished, 2 runs (10 atoms, 144 k-points, bands at 10 k-points, spin-polarised): 5.0 h each on 16 vCPUs (AMD EPYC).", "PBEsol+U single point, 3 runs (10 atoms, 25 k-points, spin-polarised): 11 to 96 s each on 4 vCPUs (Intel Xeon), summing to 2.2 min.", "PBEsol+U search for the lowest filling of the orbitals (10 atoms, 25 k-points, spin-polarised, light settings): 3.6 min on 4 vCPUs (Intel Xeon).", "Together these used 160 vCPU-hours."]}}